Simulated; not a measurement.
{"formula": "Ba2ZnS3", "space_group": "Pnma", "property": "infrared spectrum", "method": {"name": "r²SCAN+rVV10, from the harmonic vibrations at Γ and the Born charges, with the response to a field in r²SCAN", "program": "dft", "known_error": "In our tests of r²SCAN on 200 measured infrared and Raman lines of 41 crystals, half of the frequencies were within 1.6% and nine in ten within 7%, soft ones worst, but no intensity was compared with a measurement."}, "notes": ["By symmetry, the optical modes are 12Ag + 6B1g + 12B2g + 6B3g, seen in Raman spectra alone; 11B1u + 5B2u + 11B3u, seen in infrared spectra alone; and 6Au, seen in neither.", "Only a few kinds of bond are examined in naming a mode's motion, so it may also stretch others.", "The lines are at their harmonic, transverse frequencies. Stability away from Γ wasn't calculated. Intensities are areas, averaged over directions and for a mole of the formula as it's written. A relative one has the largest as 100, and is null where symmetry forbids the line. Brackets give the direction of the field that is absorbed. Only the main shares of the kinetic energy are given.", "The remaining notes are on the crystal's structure and ground state.", "The gap in r²SCAN+rVV10 is typically 20 to 30% too narrow, by our tests."], "structure": {"cell": {"a": 8.78, "b": 4.242, "c": 16.987}, "sites": [["Ba", "4c", 0.0808, 0.25, 0.2124], ["Ba", "4c", 0.2481, 0.25, 0.9553], ["Zn", "4c", 0.1358, 0.25, 0.6348], ["S", "4c", 0.1813, 0.25, 0.771], ["S", "4c", 0.3714, 0.25, 0.5714], ["S", "4c", 0.491, 0.25, 0.102]], "relaxed_in": "r²SCAN+rVV10", "starting_structure": "a calculated one from the Materials Project"}, "values": {"infrared_active_lines": 27, "strongest_line_cm-1": 177, "its_intensity_km_per_mol": 723, "total_intensity_km_per_mol": 2067, "highest_polar_longitudinal_frequency_cm-1": 320, "lines": [{"frequency_cm-1": 41, "symmetry": "Ag", "relative_intensity": null, "raman_active": true, "kinetic_energy": "Ba 73%, S 17%"}, {"frequency_cm-1": 45, "symmetry": "Au", "relative_intensity": null, "raman_active": false, "kinetic_energy": "Ba 73%, S 16%"}, {"frequency_cm-1": 45, "symmetry": "B1g", "relative_intensity": null, "raman_active": true, "kinetic_energy": "Ba 63%, S 19%, Zn 18%"}, {"frequency_cm-1": 49, "symmetry": "B1u (∥ c)", "relative_intensity": 0, "raman_active": false, "kinetic_energy": "Ba 72%"}, {"frequency_cm-1": 64, "symmetry": "B3g", "relative_intensity": null, "raman_active": true, "kinetic_energy": "Ba 91%"}, {"frequency_cm-1": 67, "symmetry": "B1g", "relative_intensity": null, "raman_active": true, "kinetic_energy": "Ba 93%"}, {"frequency_cm-1": 67, "symmetry": "B2g", "relative_intensity": null, "raman_active": true, "kinetic_energy": "Ba 75%"}, {"frequency_cm-1": 68, "symmetry": "B3u (∥ a)", "relative_intensity": 0, "raman_active": false, "kinetic_energy": "Ba 88%"}, {"frequency_cm-1": 68, "symmetry": "Ag", "relative_intensity": null, "raman_active": true, "kinetic_energy": "Ba 93%"}, {"frequency_cm-1": 71, "symmetry": "B2u (∥ b)", "relative_intensity": 0, "raman_active": false, "kinetic_energy": "Ba 89%"}, {"frequency_cm-1": 75, "symmetry": "Ag", "relative_intensity": null, "raman_active": true, "kinetic_energy": "Ba 70%, Zn 20%"}, {"frequency_cm-1": 76, "symmetry": "B2g", "relative_intensity": null, "raman_active": true, "kinetic_energy": "Ba 85%"}, {"frequency_cm-1": 83, "symmetry": "B3u (∥ a)", "relative_intensity": 0, "raman_active": false, "kinetic_energy": "Ba 87%"}, {"frequency_cm-1": 85, "symmetry": "B3g", "relative_intensity": null, "raman_active": true, "kinetic_energy": "Zn 53%, Ba 41%"}, {"frequency_cm-1": 86, "symmetry": "B2g", "relative_intensity": null, "raman_active": true, "kinetic_energy": "Ba 74%"}, {"frequency_cm-1": 88, "symmetry": "B3u (∥ a)", "relative_intensity": 0, "raman_active": false, "kinetic_energy": "Ba 53%, Zn 24%, S 22%"}, {"frequency_cm-1": 89, "symmetry": "Au", "relative_intensity": null, "raman_active": false, "kinetic_energy": "Ba 59%, Zn 38%"}, {"frequency_cm-1": 92, "symmetry": "Ag", "relative_intensity": null, "raman_active": true, "kinetic_energy": "Ba 55%, Zn 34%"}, {"frequency_cm-1": 96, "symmetry": "Au", "relative_intensity": null, "raman_active": false, "kinetic_energy": "Ba 56%, Zn 37%"}, {"frequency_cm-1": 97, "symmetry": "B3g", "relative_intensity": null, "raman_active": true, "kinetic_energy": "Ba 61%, Zn 34%"}, {"frequency_cm-1": 99, "symmetry": "B2u (∥ b)", "relative_intensity": 0, "raman_active": false, "kinetic_energy": "Zn 69%, Ba 23%"}, {"frequency_cm-1": 100, "symmetry": "B1g", "relative_intensity": null, "raman_active": true, "kinetic_energy": "Zn 70%, Ba 23%"}, {"frequency_cm-1": 105, "symmetry": "B1u (∥ c)", "relative_intensity": 1, "raman_active": false, "kinetic_energy": "Ba 66%, Zn 28%"}, {"frequency_cm-1": 107, "symmetry": "B1u (∥ c)", "relative_intensity": 0, "raman_active": false, "kinetic_energy": "Zn 43%, Ba 30%, S 27%"}, {"frequency_cm-1": 109, "symmetry": "B2g", "relative_intensity": null, "raman_active": true, "kinetic_energy": "Zn 54%, Ba 23%, S 23%"}, {"frequency_cm-1": 112, "symmetry": "B3u (∥ a)", "relative_intensity": 10, "raman_active": false, "kinetic_energy": "Ba 49%, Zn 30%, S 21%"}, {"frequency_cm-1": 113, "symmetry": "B2g", "relative_intensity": null, "raman_active": true, "kinetic_energy": "Ba 52%, Zn 32%, S 16%"}, {"frequency_cm-1": 115, "symmetry": "B1u (∥ c)", "relative_intensity": 0, "raman_active": false, "kinetic_energy": "Ba 92%"}, {"frequency_cm-1": 117, "symmetry": "Ag", "relative_intensity": null, "raman_active": true, "kinetic_energy": "Zn 42%, Ba 30%, S 28%"}, {"frequency_cm-1": 117, "symmetry": "B3u (∥ a)", "relative_intensity": 9, "raman_active": false, "kinetic_energy": "Zn 42%, Ba 31%, S 27%"}, {"frequency_cm-1": 122, "symmetry": "Ag", "relative_intensity": null, "raman_active": true, "kinetic_energy": "Ba 57%, S 22%, Zn 21%"}, {"frequency_cm-1": 127, "symmetry": "B1u (∥ c)", "relative_intensity": 16, "raman_active": false, "kinetic_energy": "Ba 60%, S 26%"}, {"frequency_cm-1": 133, "symmetry": "B2g", "relative_intensity": null, "raman_active": true, "kinetic_energy": "Ba 73%, Zn 17%"}, {"frequency_cm-1": 172, "symmetry": "B1u (∥ c)", "relative_intensity": 2, "raman_active": false, "kinetic_energy": "S 82%"}, {"frequency_cm-1": 177, "symmetry": "B2u (∥ b)", "relative_intensity": 100, "raman_active": false, "kinetic_energy": "S 77%", "motion": "stretches Zn–S"}, {"frequency_cm-1": 177, "symmetry": "Au", "relative_intensity": null, "raman_active": false, "kinetic_energy": "S 83%", "motion": "stretches Zn–S"}, {"frequency_cm-1": 178, "symmetry": "B2g", "relative_intensity": null, "raman_active": true, "kinetic_energy": "S 92%"}, {"frequency_cm-1": 180, "symmetry": "B3u (∥ a)", "relative_intensity": 4, "raman_active": false, "kinetic_energy": "S 90%"}, {"frequency_cm-1": 180, "symmetry": "B1g", "relative_intensity": null, "raman_active": true, "kinetic_energy": "S 82%"}, {"frequency_cm-1": 183, "symmetry": "B2u (∥ b)", "relative_intensity": 7, "raman_active": false, "kinetic_energy": "S 92%"}, {"frequency_cm-1": 184, "symmetry": "B3g", "relative_intensity": null, "raman_active": true, "kinetic_energy": "S 92%"}, {"frequency_cm-1": 188, "symmetry": "B1g", "relative_intensity": null, "raman_active": true, "kinetic_energy": "S 94%"}, {"frequency_cm-1": 189, "symmetry": "Ag", "relative_intensity": null, "raman_active": true, "kinetic_energy": "S 88%"}, {"frequency_cm-1": 189, "symmetry": "Au", "relative_intensity": null, "raman_active": false, "kinetic_energy": "S 97%"}, {"frequency_cm-1": 190, "symmetry": "B3g", "relative_intensity": null, "raman_active": true, "kinetic_energy": "S 96%"}, {"frequency_cm-1": 201, "symmetry": "B1u (∥ c)", "relative_intensity": 44, "raman_active": false, "kinetic_energy": "S 78%"}, {"frequency_cm-1": 203, "symmetry": "B3u (∥ a)", "relative_intensity": 45, "raman_active": false, "kinetic_energy": "S 78%"}, {"frequency_cm-1": 204, "symmetry": "Ag", "relative_intensity": null, "raman_active": true, "kinetic_energy": "S 81%"}, {"frequency_cm-1": 211, "symmetry": "Au", "relative_intensity": null, "raman_active": false, "kinetic_energy": "S 96%", "motion": "stretches Zn–S"}, {"frequency_cm-1": 211, "symmetry": "B2u (∥ b)", "relative_intensity": 0, "raman_active": false, "kinetic_energy": "S 93%", "motion": "stretches Zn–S"}, {"frequency_cm-1": 215, "symmetry": "B3g", "relative_intensity": null, "raman_active": true, "kinetic_energy": "S 94%", "motion": "stretches Zn–S"}, {"frequency_cm-1": 215, "symmetry": "B2g", "relative_intensity": null, "raman_active": true, "kinetic_energy": "S 85%"}, {"frequency_cm-1": 215, "symmetry": "B1g", "relative_intensity": null, "raman_active": true, "kinetic_energy": "S 92%", "motion": "stretches Zn–S"}, {"frequency_cm-1": 215, "symmetry": "Ag", "relative_intensity": null, "raman_active": true, "kinetic_energy": "S 89%"}, {"frequency_cm-1": 225, "symmetry": "B3u (∥ a)", "relative_intensity": 5, "raman_active": false, "kinetic_energy": "S 71%, Zn 25%", "motion": "stretches Zn–S"}, {"frequency_cm-1": 231, "symmetry": "B2g", "relative_intensity": null, "raman_active": true, "kinetic_energy": "S 92%"}, {"frequency_cm-1": 234, "symmetry": "B1u (∥ c)", "relative_intensity": 9, "raman_active": false, "kinetic_energy": "S 78%, Zn 19%"}, {"frequency_cm-1": 238, "symmetry": "Ag", "relative_intensity": null, "raman_active": true, "kinetic_energy": "S 79%, Zn 19%"}, {"frequency_cm-1": 247, "symmetry": "B1u (∥ c)", "relative_intensity": 3, "raman_active": false, "kinetic_energy": "S 91%"}, {"frequency_cm-1": 248, "symmetry": "B3u (∥ a)", "relative_intensity": 9, "raman_active": false, "kinetic_energy": "S 88%"}, {"frequency_cm-1": 257, "symmetry": "B2g", "relative_intensity": null, "raman_active": true, "kinetic_energy": "S 87%"}, {"frequency_cm-1": 272, "symmetry": "B3u (∥ a)", "relative_intensity": 3, "raman_active": false, "kinetic_energy": "S 74%, Zn 23%", "motion": "stretches Zn–S"}, {"frequency_cm-1": 274, "symmetry": "Ag", "relative_intensity": null, "raman_active": true, "kinetic_energy": "S 79%, Zn 21%", "motion": "stretches Zn–S"}, {"frequency_cm-1": 276, "symmetry": "B1u (∥ c)", "relative_intensity": 9, "raman_active": false, "kinetic_energy": "S 83%, Zn 16%", "motion": "stretches Zn–S"}, {"frequency_cm-1": 298, "symmetry": "B3u (∥ a)", "relative_intensity": 2, "raman_active": false, "kinetic_energy": "S 93%", "motion": "stretches Zn–S"}, {"frequency_cm-1": 298, "symmetry": "B1u (∥ c)", "relative_intensity": 8, "raman_active": false, "kinetic_energy": "S 91%", "motion": "stretches Zn–S"}, {"frequency_cm-1": 299, "symmetry": "B2g", "relative_intensity": null, "raman_active": true, "kinetic_energy": "S 86%", "motion": "stretches Zn–S"}, {"frequency_cm-1": 303, "symmetry": "Ag", "relative_intensity": null, "raman_active": true, "kinetic_energy": "S 89%", "motion": "stretches Zn–S"}, {"frequency_cm-1": 319, "symmetry": "B2g", "relative_intensity": null, "raman_active": true, "kinetic_energy": "S 80%, Zn 17%", "motion": "stretches Zn–S"}]}, "ground_state": {"method": "r²SCAN+rVV10", "program": "dft", "energy_above_hull_meV_per_atom": 0, "magnetic_order": "none"}, "notes_on_the_results": {"notes": ["The Born charges, as means over directions and each element's atoms, are 2.64 for Ba, 1.91 for Zn and −2.40 for S. A line's dipole needn't follow from the mean Born charges, since their principal values run from 1.91 to 3.11 for Ba, from 1.54 to 2.37 for Zn and from −3.08 to −1.96 for S."]}, "run_times": {"this_property": ["r²SCAN+rVV10 finite-difference Γ-point phonons with their ground state (24 atoms, 30 k-points): 3.0 min on 16 vCPUs (AMD EPYC).", "r²SCAN DFPT permittivity and Born charges with their ground state (24 atoms, 30 k-points, further k-points of its own for the field's response): 58 s on 16 vCPUs (AMD EPYC).", "Together these used 63 vCPU-minutes."]}}